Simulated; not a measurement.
{"property": "how strain changes a hop's barrier", "host": "θ-Al2O3", "formula": "Al2O3", "defect": "an interstitial Pd", "symbol": "Pd_i", "method": "Plane-wave PAW DFT, in a supercell of 190 sites with one k-point away from Γ, Gaussian smearing of 0.01 eV and no symmetry, at 0 K and without vibrations, dispersion or spin–orbit coupling. The starts are the lowest form and the highest saddle of the lowest path for long-range travel that a search with elastic bands had found in r²SCAN, without strain and with an older build. r²SCAN relaxed the atoms to 0.005 eV/Å without strain, and to 0.01 at each strain of the series. The saddle, to twice those forces, came from a minimum-mode search that tested its curvature and order once but not its ends, and was mostly followed by relaxations across that mode and our own Newton steps along it. HSE06 and PBEsol each moved the atoms again, without strain. Each method has its own lattice and elastic constants, and its cutoff's middle is 570 eV in r²SCAN, 510 eV in HSE06 and 510 eV in PBEsol. Each relaxed cell was searched for lower electronic states. A strained one starts from the unstrained structure and magnetic order, so another form may come lower under strain. Dipoles come from the stress less the perfect supercell's, averaged over the defect's own symmetry.", "known_error": "This kind missed its check against measurements. The main methods missed five measured migration volumes, all small, by 93% of their mean size on average. Only one was in a host with a gap, germanium, where r²SCAN has the right sign but over twice the size. No saddle's anisotropy was checked. A migration volume can depend on the supercell's size, mostly in oxides and Ge. In r²SCAN a larger supercell changed 13 of 77 migration volumes by over 10% and 0.5 Å³, with a median of 19% among those. Ten of them were among the 32 in oxides, and two among the five in Ge.", "definitions": "Strain and stress are positive in tension. The conventional cell's a lies along x and its b in the plane of x and y, and tensors are listed as xx, yy, zz, yz, xz and xy. The elastic dipole is minus the formation energy's slope in the strain, with the atoms' chemical potentials fixed. The relaxation volume is that energy's slope in the pressure, where 1 Å³ is 6.24 meV/GPa. It's the crystal's change of volume at a fixed number of sites. An atom's listed neighbours are only its nearest, and may leave out bonds that are over about a tenth longer. The barrier is the saddle's energy over the lowest form's, which needn't lie beside it, and leaves out the defect's formation. The migration dipole is the saddle's less the mean over the lowest form's orientations, and a positive migration volume means that pressure raises the barrier. Under biaxial strain the crystal is a film on the named plane with a free face, and under uniaxial stress a bar along the named direction with free sides, both by linear elasticity.", "notes": ["This charge needn't be the stable one at a given Fermi level.", "Without strain, one such path runs only along one line, or any equivalent one, and the search found none as low that spreads further."], "host_crystal": {"space_group": "C2/m", "a_b_c_Å": {"r²SCAN": [11.809, 2.91, 5.621], "HSE06": [11.802, 2.908, 5.615], "PBEsol": [11.814, 2.919, 5.635]}, "β_in_r²SCAN_degrees": 104.1, "volume_per_atom_Å3": {"r²SCAN": 9.37, "HSE06": 9.35, "PBEsol": 9.42}, "bulk_modulus_GPa": {"r²SCAN": 203, "HSE06": 203, "PBEsol": 190}, "elastic_constants_in_r²SCAN_GPa": {"C11": 298, "C12": 123, "C13": 147, "C15": -30, "C22": 428, "C23": 71, "C25": 16, "C33": 444, "C35": 17, "C44": 83, "C46": 23, "C55": 113, "C66": 133}, "band_gap_eV": {"r²SCAN": 5.57, "HSE06": 6.6, "PBEsol": 4.55}, "gap_under_pressure_meV_per_GPa": {"r²SCAN": 44.9, "HSE06": 45.4, "PBEsol": 44.9}}, "lowest_form": {"charge": 0, "net_spin_μB": 0, "structure_in_r²SCAN": {"point_group_within_0.1_Å": "-1", "in_words": "One Pd lies between the sites, with 2 O at 1.97 Å, 2 Al at 2.31 Å and 2 Al at 2.57 Å. One O has 3 Al at 1.83 to 2.02 Å and 1 Pd at 1.97 Å, and lies 0.49 Å from a site of O, which in the perfect crystal has 3 neighbours at a mean 1.83 Å. The host's other largest moves are O by 0.49 Å.", "nearest_atoms_Å": ["O -0.84 -0.42 0.30", "Pd 0.84 0.42 -0.30", "Al -0.76 -1.82 1.47", "Al -0.93 -0.35 -1.57", "O 2.52 1.25 -0.89", "Al -0.80 1.20 1.52", "Al 2.61 1.19 0.98", "Al 2.48 -0.36 -2.12"]}, "Bader_charges_and_volumes_in_r²SCAN": "Pd -0.33 e and 16.7 Å³; O -1.56 e and 11.3 Å³; the perfect host's Al +2.59 e and 3.3 Å³; the perfect host's O -1.73 e and 13.4 Å³", "elastic_dipole_eV": {"r²SCAN": [24.4, 19.2, 23.3, 4.4, -1.7, 3.8], "HSE06": [24.0, 18.9, 22.7, 4.3, -1.5, 3.7], "PBEsol": [22.3, 18.2, 21.6, 4.3, -1.0, 3.6]}, "relaxation_volume_Å3": {"r²SCAN": 17.7, "HSE06": 17.4, "PBEsol": 17.6}}, "saddle": {"charge": 0, "net_spin_μB": 0, "structure_in_r²SCAN": {"point_group_within_0.1_Å": "m", "in_words": "One Pd lies between the sites, with 1 O at 1.99 Å, 2 O at 2.23 Å, 3 Al at 2.29 to 2.43 Å and 3 Al at 2.62 to 2.75 Å. One O has 3 Al at 1.90 to 1.92 Å and 1 Pd at 1.99 Å, and lies 0.73 Å from a site of O, which in the perfect crystal has 3 neighbours at a mean 1.83 Å.", "nearest_atoms_Å": ["O 0.97 0.00 -0.23", "Pd -0.97 0.00 0.23", "Al 0.69 -1.51 -1.36", "Al 0.69 1.51 -1.36", "Al 0.80 0.00 1.68", "O -2.41 -1.49 1.05", "O -2.41 1.49 1.05", "Al -2.64 -1.47 -0.74", "Al -2.64 1.47 -0.74", "Al -2.61 0.00 2.27"]}, "Bader_charges_and_volumes_in_r²SCAN": "Pd -0.31 e and 16.5 Å³; O -1.58 e and 10.7 Å³", "elastic_dipole_eV": {"r²SCAN": [23.8, 17.3, 20.6, 0.0, -2.3, 0.0], "HSE06": [23.3, 17.2, 19.9, 0.0, -2.1, 0.0], "PBEsol": [21.8, 16.3, 18.8, 0.0, -1.4, 0.0]}, "relaxation_volume_Å3": {"r²SCAN": 16.4, "HSE06": 16.2, "PBEsol": 16.3}}, "hop": {"largest_moves_between_its_ends": "Pd by (0.0, 1.4, 0.0) Å", "barrier_eV": {"r²SCAN": 0.29, "HSE06": 0.26, "PBEsol": 0.32}, "migration_dipole_eV": {"r²SCAN": [-0.6, -1.8, -2.7, 0.0, -0.6, 0.0], "HSE06": [-0.7, -1.7, -2.7, 0.0, -0.6, 0.0], "PBEsol": [-0.5, -1.9, -2.8, 0.0, -0.3, 0.0]}, "migration_volume_Å3": {"r²SCAN": -1.2, "HSE06": -1.2, "PBEsol": -1.3}, "slopes_of_the_barrier": {"meV_per_%_of_biaxial_strain": {"(0 0 1)": {"r²SCAN": 13, "HSE06": 11, "PBEsol": 9}}, "meV_per_%_of_strain_under_uniaxial_stress": {"[1 0 0]": {"r²SCAN": -4, "HSE06": -4, "PBEsol": -8}}}, "classical_rates_with_an_assumed_prefactor_of_1e13_per_s": {"at_400_°C": {"log10_of_hops_per_s": {"r²SCAN": 10.9, "HSE06": 11.0, "PBEsol": 10.6}, "factor_at_1_GPa_of_pressure": {"r²SCAN": 1.1, "HSE06": 1.1, "PBEsol": 1.1}, "range_of_the_methods_in_decades": 0.4}}}, "agreement_of_the_methods": "Each of the defect's volumes and slopes has 3 methods. Of the 4 that aren't close to zero, they agree on every sign, and their range is a median 3% of the largest size. With r²SCAN in a supercell of 380 sites with its own shape and k-point, the migration volume is -1.2 Å³ against -1.2, which differs by 1% of the host's volume per atom. Its dipole's components change by up to 0.1 eV and its principal values by 0.1, of at most 2.9. The barrier there is 0.30 eV against 0.29, a change of 3%.", "series_in_r²SCAN": {"hydrostatic_pressure": {"volume_change_%": [-1.5, 0.0, 1.5], "pressure_GPa": [3.14, 0.0, -2.97], "lowest_form": {"change_in_formation_energy_meV": [344, 0, -330], "mean_distance_from_Pd_to_its_2_nearest_O_Å": [1.964, 1.969, 1.973]}, "saddle": {"change_in_formation_energy_meV": [318, 0, -308], "mean_distance_from_Pd_to_its_3_nearest_O_Å": [2.148, 2.151, 2.152]}, "barrier_eV": [0.26, 0.287, 0.308]}, "biaxial_strain_on_(0 0 1)": {"strain_%": [-2.0, -1.0, 0.0, 1.0, 2.0], "stress_GPa": [-8.51, -4.3, 0.0, 4.27, 8.45], "volume_change_per_unit_strain": 1.5, "lowest_form": {"change_in_formation_energy_meV": [696, 331, 0, -304, -588], "mean_distance_from_Pd_to_its_2_nearest_O_Å": [1.953, 1.961, 1.969, 1.977, 1.986]}, "saddle": {"change_in_formation_energy_meV": [673, 319, 0, -290, -559], "mean_distance_from_Pd_to_its_3_nearest_O_Å": [2.128, 2.139, 2.151, 2.162, 2.174]}, "barrier_eV": [0.264, 0.275, 0.287, 0.3, 0.315]}, "uniaxial_stress_along_[1 0 0]": {"strain_%": [-1.0, 0.0, 1.0], "stress_GPa": [-2.09, 0.0, 2.14], "volume_change_per_unit_strain": 0.45, "lowest_form": {"change_in_formation_energy_meV": [121, 0, -118], "mean_distance_from_Pd_to_its_2_nearest_O_Å": [1.966, 1.969, 1.972]}, "saddle": {"change_in_formation_energy_meV": [124, 0, -123], "mean_distance_from_Pd_to_its_3_nearest_O_Å": [2.149, 2.151, 2.153]}, "barrier_eV": [0.29, 0.287, 0.282]}}, "run_times": ["r²SCAN relaxation and search for lower states of the perfect supercell, in the DFT code (190 atoms): 121 s on 8 vCPUs (AMD EPYC).", "r²SCAN relaxation and search for lower states, in the DFT code (191 atoms): 330 s on 8 vCPUs (AMD EPYC 9755).", "r²SCAN relaxations and searches for lower states under strain of the perfect supercell, in the DFT code, 3 runs (190 atoms): 175 to 450 s each on 8 vCPUs (AMD EPYC).", "r²SCAN relaxations and searches for lower states under strain, in the DFT code (191 atoms): 2,033 s on 8 vCPUs (AMD EPYC 9755).", "r²SCAN saddle search and search for lower states, in the DFT code (191 atoms): 750 s on 8 vCPUs (AMD EPYC 9755).", "r²SCAN saddle searches and searches for lower states under strain, in the DFT code (191 atoms): 1,509 s on 8 vCPUs (AMD EPYC 9755).", "HSE06 relaxation and search for lower states of the perfect supercell, in the DFT code (190 atoms): 25 s on one H200.", "HSE06 relaxation and search for lower states, in the DFT code (191 atoms): 34 s on one H100.", "HSE06 saddle search and search for lower states, in the DFT code (191 atoms): 27 s on one H100.", "PBEsol relaxation and search for lower states of the perfect supercell, in the DFT code (190 atoms): 55 s on 8 vCPUs (AMD EPYC).", "PBEsol relaxation and search for lower states, in the DFT code (191 atoms): 120 s on 8 vCPUs (AMD EPYC 9755).", "PBEsol saddle search and search for lower states, in the DFT code (191 atoms): 100 s on 8 vCPUs (AMD EPYC 9755).", "r²SCAN relaxation and search for lower states of the perfect supercell, in the DFT code (380 atoms): 259 s on 16 vCPUs (AMD EPYC).", "r²SCAN relaxation and search for lower states, in the DFT code (381 atoms): 594 s on 16 vCPUs (AMD EPYC 9755).", "r²SCAN saddle search and search for lower states, in the DFT code (381 atoms): 596 s on 16 vCPUs (AMD EPYC 9755)."]}